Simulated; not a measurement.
{"formula": "Na2Ti3O7", "space_group": "P2_1/m", "property": "electronic permittivity and Born charges", "method": {"name": "HSE06 perturbation theory, with the ions held, on the structure from r²SCAN", "program": "dft", "known_error": "In our tests of HSE06 on 19 crystals without moments, the electronic permittivity was typically 2% from the measured one, and at worst 35% too low."}, "notes": ["The indices and the reflectance, at normal incidence, hold well below the gap and above the vibrations, and the polarisability is by Clausius and Mossotti's relation. A single permittivity is a mean over directions, and the single index and the reflectance follow from the mean electronic permittivity. The principal indices are listed lowest first, and the birefringence is their spread.", "Tensors have x along a and y in the plane of a and b, and a Born tensor is that of the atom at its site's listed position, with a row for each direction of the field. An element's sites are numbered in the structure's order.", "The structure's stability wasn't tested in HSE06.", "The remaining notes are on the crystal's structure and ground state.", "In a wide-gap oxide of Ti, V, Nb, Ta, Mo or W, the gap in r²SCAN is typically 0 to 15% below the measured edge of absorption, by our tests."], "values": {"electronic_permittivity": 3.86, "refractive_index": 1.97, "principal_refractive_indices": [1.834, 1.997, 2.059], "birefringence": 0.225, "reflectance_below_the_gap": 0.106, "electronic_polarisability_Å3_per_formula_unit": 16.9, "electronic_permittivity_tensor": [[3.43, 0, -0.24], [0, 3.99, 0], [-0.24, 0, 4.17]], "born_charges_e": [{"site": "Na1", "mean": 1.19, "tensor": [[1.53, 0, 0.41], [0, 1.03, 0], [0.18, 0, 1.01]]}, {"site": "Na2", "mean": 1.21, "tensor": [[1.36, 0, -0.23], [0, 1.09, 0], [0.1, 0, 1.19]]}, {"site": "Ti1", "mean": 4.95, "tensor": [[3.69, 0, -0.15], [0, 5.5, 0], [-0.75, 0, 5.64]]}, {"site": "Ti2", "mean": 4.52, "tensor": [[3.39, 0, -1.01], [0, 4.96, 0], [-1.29, 0, 5.22]]}, {"site": "Ti3", "mean": 4.9, "tensor": [[3.87, 0, -0.49], [0, 5.28, 0], [0.3, 0, 5.53]]}, {"site": "O1", "mean": -2.57, "tensor": [[-1.82, 0, 0.27], [0, -4.47, 0], [0.42, 0, -1.41]]}, {"site": "O2", "mean": -2.5, "tensor": [[-1.45, 0, 0.07], [0, -4.16, 0], [0.26, 0, -1.9]]}, {"site": "O3", "mean": -2.64, "tensor": [[-1.41, 0, 0.11], [0, -4.55, 0], [0.11, 0, -1.96]]}, {"site": "O4", "mean": -2.51, "tensor": [[-1.08, 0, -0.64], [0, -1.2, 0], [-1.38, 0, -5.26]]}, {"site": "O5", "mean": -2.33, "tensor": [[-2.08, 0, 0.65], [0, -1.13, 0], [1.03, 0, -3.79]]}, {"site": "O6", "mean": -2.23, "tensor": [[-2.58, 0, 0.64], [0, -1.21, 0], [1.1, 0, -2.89]]}, {"site": "O7", "mean": -1.98, "tensor": [[-3.41, 0, 0.36], [0, -1.15, 0], [-0.07, 0, -1.38]]}]}, "structure": {"cell": {"a": 8.553, "b": 3.785, "c": 9.135, "beta": 101.77}, "sites": [["Na", "2e", -0.001, 0.25, 0.1583], ["Na", "2e", 0.1818, 0.25, 0.5872], ["Ti", "2e", 0.5309, 0.25, 0.28], ["Ti", "2e", 0.6474, 0.25, 0.9851], ["Ti", "2e", 0.7496, 0.25, 0.676], ["O", "2e", 0.3034, 0.25, 0.3169], ["O", "2e", 0.415, 0.25, 0.0436], ["O", "2e", 0.5152, 0.25, 0.7534], ["O", "2e", 0.6497, 0.25, 0.4625], ["O", "2e", 0.7188, 0.25, 0.1878], ["O", "2e", 0.8255, 0.25, 0.909], ["O", "2e", 0.9446, 0.25, 0.6536]], "relaxed_in": "r²SCAN", "starting_structure": "a measured one from the Crystallography Open Database"}, "ground_state": {"method": "r²SCAN", "program": "dft", "energy_above_hull_meV_per_atom": 8, "magnetic_order": "none"}, "run_times": {"this_property": ["HSE06 single point (24 atoms, 12 k-points): 12 s on 16 vCPUs (AMD EPYC).", "HSE06 DFPT permittivity and Born charges with their ground state (24 atoms, 12 k-points, further k-points of its own for the field's response): 1.7 min on 16 vCPUs (AMD EPYC).", "Together these used 30 vCPU-minutes."]}}